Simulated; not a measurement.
{"formula": "NaTlNiF6", "space_group": "P-31c", "property": "relaxed structure and formation energy", "method": {"name": "r²SCAN+U (U = 2.4 eV on Ni)", "program": "our DFT code", "known_error": "On oxides and halides with a U in our tests, it missed measured formation enthalpies by 0.03 eV per atom and volumes by 1% on average. Its competing phases and elements may have used any of our builds. Put on one zero, their energies agreed within 0.13 meV per atom in nine of ten, but about one magnetic run in fifty ended in another state."}, "notes": ["A learned potential took the relaxation's first steps, and DFT finished it. No distortion of lower symmetry was looked for, except any that an order of spins or orbitals brings, so the crystal may be unstable against one.", "The values with spin–orbit coupling rest on a further run, with no atom moved and the spins started along c. All the others leave it out. In our tests on six compounds, our DFT code and VASP differed by 0.01 eV per atom on average in the coupling's effect on the formation energy.", "The hull is built from a list of measured and predicted phases of these elements, in the same method. Most of those were relaxed by a learned potential and then loosely by DFT, which in a few left the potential's cell as it was.", "The energies of the metals with a U, and of O₂, F₂ and Cl₂, each have a shift that is fitted to measured formation enthalpies.", "In our tests on fluorides of Cr and Co, the method favoured the metal's higher valence by about 0.2 eV per metal atom, which bears on the energy above the hull.", "The formation energy is relative to bcc Na, hcp Tl, Ni's fitted energy and F₂'s fitted energy.", "Our list of phases has no other structure of this formula, so none was compared.", "In our tests on five chlorides and bromides, the gap in r²SCAN with a U was up to 1.5 eV too narrow. We have tested no fluoride, whose gap may be several eV too narrow.", "r²SCAN+U can choose the wrong magnetic order, or give one to a crystal that really has none."], "caution": "Some of these results are doubtful; see the notes after them.", "structure": {"cell": {"a": 5.538, "c": 9.329}, "sites": [["Na", "2b", 0, 0, 0], ["Tl", "2c", "1/3", "2/3", 0.25], ["Ni", "2d", "2/3", "1/3", 0.25], ["F", "12i", 0.0237, 0.3647, 0.6342]], "relaxed_in": "r²SCAN+U (U = 2.4 eV on Ni)", "before_relaxation": {"source": "a calculated one from the Alexandria database", "space_group": "P-31c", "cell": {"a": 5.611, "c": 9.559}, "sites": [["Na", "2b", 0, 0, 0], ["Tl", "2c", "1/3", "2/3", 0.25], ["Ni", "2d", "2/3", "1/3", 0.25], ["F", "12i", 0.024, 0.3664, 0.6352]]}}, "values": {"formation_energy_eV_per_atom": -2.331, "energy_above_hull_meV_per_atom": 32, "band_gap_eV": 2.85, "gap_is_direct": false, "least_direct_gap_eV": 2.99, "density_g_per_cm3": 5.36, "volume_Å3_per_atom": 13.77, "magnetic_order": "ferromagnetic", "kind_of_order_is_decided_in_this_method": false, "net_moment_μB_per_formula_unit": 2.0, "formation_energy_with_spin_orbit_eV_per_atom": -2.316, "band_gap_with_spin_orbit_eV": 2.85, "dimensions_of_bonding": 3, "is_polar": false, "nearest_neighbours_Å": {"Ni–F": 2.01, "Tl–F": 2.18, "Na–F": 2.32}, "neighbours": {"Na": "6 F at 2.32 Å [NaF₆ octahedron, angles 86 to 94°]", "Tl": "6 F at 2.18 Å [TlF₆ octahedron, angles 77 to 98°]", "Ni": "6 F at 2.01 Å [NiF₆ octahedron, angles 85 to 94°]", "F": "1 Ni at 2.01 Å, 1 Tl at 2.18 Å and 1 Na at 2.32 Å"}, "shortest_distances_of_other_pairs_Å": {"Tl–Ni": 3.2, "Na–Tl": 3.96, "Na–Ni": 3.96}, "lowest_mixture_of_other_formulas": [{"formula": "NaTlF4", "space_group": "P4/mmm", "share_of_atoms": 0.667, "formation_energy_eV_per_atom": -2.391, "structure_is_by_analogy": true}, {"formula": "NiF2", "space_group": "P4_2/mnm", "share_of_atoms": 0.333, "formation_energy_eV_per_atom": -2.309, "structure_is_from": "the Materials Project"}], "energy_above_that_mixture_meV_per_atom": 32}, "notes_on_the_results": {"notes": ["The lowest orders that were compared lie within 1 meV per magnetic atom of each other, so in this method the crystal would order only below about 10 K, if at all, unless other pairs of spins couple more strongly.", "Through its 6 F, Na shares corners with 6 Tl and 6 Ni. Through its 6 F, Tl shares edges with 3 Ni, and corners with 6 Na. Through its 6 F, Ni shares edges with 3 Tl, and corners with 6 Na.", "The relaxed crystal is itself among the listed phases, one from Alexandria.", "The magnetic order is undecided, since the lowest states are too close to rank with confidence.", "Occupations of the d shells' natural orbitals, out of 1 for each spin, with U = 2.4 eV on Ni: Ni, majority 1.00 × 5 and minority 1.00 × 3, 0.10 × 2.", "The band gap runs from the top of the valence bands at M in the minority spin to the bottom of the conduction bands at Γ in the other. The least direct gap within one spin lies at Γ."]}, "run_times": {"relaxation_and_ground_state": ["The learned potential PET-OMat, first guess at the structure, which DFT may not use (18 atoms): 6 s on 4 vCPUs (Intel Xeon).", "Our DFT code, r²SCAN+U single point, 10 runs (spin-polarised): from 5 s (18 atoms, 24 k-points, light settings) to 50 s (18 atoms, 196 k-points) on 4 vCPUs, summing to 2.7 min.", "Our DFT code, r²SCAN+U relaxation (18 atoms, 48 k-points, spin-polarised, 6 steps): 16 s on 4 vCPUs (AMD EPYC).", "Our DFT code, r²SCAN+U single point (18 atoms, 24 k-points, light settings): 15 s on 4 vCPUs (Intel Xeon 6975P-C).", "Our DFT code, r²SCAN+U single point with band energies, 3 runs (18 atoms, spin-polarised): from 32 s (24 k-points, bands at 14 k-points) to 92 s (196 k-points, bands at 53 k-points) on 4 vCPUs (Intel Xeon), summing to 2.9 min.", "Our DFT code, r²SCAN+U+SOC single point with band energies (18 atoms, 24 k-points, bands at 14 k-points): 41 s on 4 vCPUs (Intel Xeon Platinum 8488C).", "Together these used 27 vCPU-minutes."]}}